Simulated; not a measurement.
{"formula": "TiMoIr6", "space_group": "P4/mmm", "property": "orbital make-up of the electronic states", "method": {"name": "r²SCAN, with Löwdin's projections of the states", "program": "our DFT code", "known_error": "In our tests on 61 crystals, our DFT code and VASP agreed within 0.05 eV on a centre and 1 point on a share nine times in ten, but another choice of orbitals often changes a share by 10 to 60% of itself, and typically moves a centre by 0.1 eV, or by 0.3 for an early metal's d and 0.7 for a metal's p."}, "notes": ["Our DFT code projects the states on free atoms' orbitals, made orthogonal by Löwdin's method, and our own script averages over energy, so counts and shares are approximate.", "A shell's centre is the mean energy of the middle 80% of its filled states, over all its element's atoms, and its marks are the means around their 10% and 90% points. Its count includes its share of the bonds, so a formally empty shell has one too.", "Energies are from the Fermi level, and states are counted down to −12 eV, or −17 for Ti 3d and Mo 4d. A shell may have gaps between its marks, so its centre is a mean and needn't be a level. Weight in a distant band can pull a mark far out, and the centre too.", "Densities of states are of both spins, and are converged to about 5%, except beside narrow peaks and in dips. Those at the Fermi level are averaged over about 0.1 eV, so beside a steep edge they take in its tail.", "The rest of the states lies in shells that aren't named, such as most elements' outer s, or in no orbital, as between the atoms. Most metals' empty p shells aren't projected on, so their neighbours' counts and shares take in part of that weight.", "These states are calculated without spin–orbit coupling, which would split Ir 5d."], "values": {"filled_shells": {"Ti 3d": {"electrons_per_atom": 2.8, "centre_eV": -2.98, "lower_mark_eV": -6.2, "upper_mark_eV": -0.9}, "Mo 4d": {"electrons_per_atom": 5.1, "centre_eV": -3.89, "lower_mark_eV": -6.7, "upper_mark_eV": -1.2}, "Ir 5d": {"electrons_per_atom": 7.9, "centre_eV": -3.72, "lower_mark_eV": -6.4, "upper_mark_eV": -1.1}}, "states_at_the_fermi_level_per_eV_per_atom": 0.32, "mean_states_per_eV_per_atom_in_ranges_from_the_fermi_level": {"−1.5 to 0 eV": 0.78, "−0.3 to 0 eV": 0.41, "0 to 0.3 eV": 0.34, "0 to 1.5 eV": 0.89}, "shares_at_the_fermi_level_percent": {"Ir 5d": 73, "Mo 4d": 11, "Ti 3d": 8, "the rest": 8}, "states_at_the_fermi_level_per_eV_per_atom_of_its_element": {"Ti 3d": 0.2, "Mo 4d": 0.27, "Ir 5d": 0.31}}, "structure": {"cell": {"a": 5.453, "c": 3.859}, "sites": [["Ti", "1a", 0, 0, 0], ["Mo", "1c", 0.5, 0.5, 0], ["Ir", "2f", 0, 0.5, 0], ["Ir", "4k", 0.2522, 0.2522, 0.5]], "relaxed_in": "r²SCAN", "starting_structure": "a calculated one from the Alexandria database"}, "ground_state": {"method": "r²SCAN", "program": "our DFT code", "energy_above_hull_meV_per_atom": 0, "magnetic_order": "none"}, "notes_on_the_results": {"notes": ["Within 1.5 eV of the Fermi level the density of states, per eV and atom and averaged over about 0.1 eV, is highest (1.38) at +1.40 eV. Within 1.5 eV of the Fermi level it is lowest (0.31) at +0.05 eV."]}, "run_times": {"this_property": ["Our DFT code, r²SCAN single point with density of states (8 atoms, 441 k-points, 2,448-point k-mesh for the density of states): 76 s on 4 vCPUs (Intel Xeon)."]}}